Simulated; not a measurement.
{"material": "amorphous Sr₀.₇Ta₀.₃O₁.₄₅ on GaN", "family": "amorphous insulators on GaN and silicon carbide", "design": {"channel": "GaN", "host": "Sr", "guest": "Ta", "share": 0.3, "nitrogen": 0}, "what": "one cell of amorphous Sr₀.₇Ta₀.₃O₁.₄₅", "formula": "Sr28Ta12O58", "method": "Quenched from the melt with the learned potential PET-MAD, which also gave the vibrations, and relaxed with its cell in r²SCAN (our DFT code). The gap with vibrations is from one snapshot, so its difference from the gap at rest is noisy. A gap is at Γ. It passes over one filled level for every 20 anions, and up to as many empty ones that are spread over fewer than ten atoms. Our DFT code is version 0.2.0, and VASP is version 6.6.1, in our patched build r10. PET-MAD gives forces in two ways, as the gradient of its energy and by a quicker direct prediction, which needn't agree with it. This cell was quenched with the gradient, and the glasses in the method's own check against measurements with the direct forces. The optical permittivity is from r²SCAN in VASP.", "check_against_measurements": {"summary": "Barriers for holes were compared with 18 photoemission values from three groups, mostly of simple oxides on GaN. A change of insulator within one group's values was 0.63 eV off, against 1.03 eV for predicting no change, but among the metal oxides alone it was hardly better than predicting no change. Barriers for electrons failed the same check (1.6 eV off, no better than no change), and oxynitrides, the interface's own dipole and the other properties are unchecked.", "properties": {"barrier for holes": {"bar": "missed, with an error in a change of 0.63 eV, where 0.5 was allowed and predicting no change gives 1.03", "least_change_taken_as_resolved": "0.65 eV"}}, "failed": {"barrier for electrons": "an error in a change of 1.63 eV, against a bar of 0.50 and 1.60 for predicting no change"}}, "known_limit": "Against 12 measured cases on GaN and SiC, ten of this method's conduction edges were within about 0.8 eV, as often high as low. MgO's was about 3 eV too low, and that of an oxide of Al and Ti 1.5 eV too high. So a change in the barrier for electrons between insulators was no better than predicting none.", "caveats": ["By our own rule, a cell is partly crystallised if its cations' strongest Bragg peak is over half a perfect crystal's. Glassy ones have 0.15 to 0.4 of it, and some lie between.", "The hybrid's gaps of these glasses can miss those of real films by about 2 eV either way. Silica's is 9.9 eV against a measured 8.9 (Afanas'ev and Stesmans, 2000), and MgO's barriers on GaN are 2.3 eV for holes and 0.1 for electrons, against a measured 1.2 and 2.8 (Supardan and colleagues, 2019)."], "quench_ps": 13.8, "partly_crystallised": false, "density_g_cm3": 5.304, "optical_permittivity_zz": 3.165, "gap_ev": {"r2scan": 3.776, "hse06": 4.733, "dielectric_dependent_pbe0": 6.039, "dielectric_dependent_pbe0_with_vibrations": 5.838}, "cations": {"Sr": {"anions_around": 6.214, "median_bond_angstrom": 2.545}, "Ta": {"anions_around": 5.167, "median_bond_angstrom": 1.931}}, "largest_force_left_ev_angstrom": 0.023, "structure_from_learned_potential": {"lattice_angstrom": [[12.09, 0.0, 0.0], [0.0, 12.09, 0.0], [0.0, 0.0, 12.09]], "sites_fractional": [["O", 0.7761, 0.1831, 0.4539], ["Sr", 0.1915, 0.0423, 0.3884], ["Sr", 0.3286, 0.0089, 0.9295], ["O", 0.9534, 0.7304, 0.4389], ["Sr", 0.873, 0.0025, 0.8182], ["Sr", 0.7885, 0.7762, 0.3041], ["O", 0.6086, 0.6824, 0.2944], ["O", 0.6323, 0.4508, 0.5184], ["Ta", 0.9049, 0.4426, 0.7518], ["O", 0.4496, 0.4187, 0.1183], ["O", 0.0476, 0.5154, 0.7728], ["O", 0.7802, 0.387, 0.8271], ["O", 0.5172, 0.4753, 0.3261], ["O", 0.0164, 0.6971, 0.9281], ["Ta", 0.8743, 0.4856, 0.2144], ["Sr", 0.4744, 0.8201, 0.3476], ["O", 0.9062, 0.3715, 0.6177], ["O", 0.8442, 0.9208, 0.1628], ["O", 0.3319, 0.943, 0.2426], ["Sr", 0.0198, 0.6995, 0.7274], ["Ta", 0.3615, 0.1985, 0.7044], ["Sr", 0.6949, 0.7153, 0.682], ["O", 0.2508, 0.4691, 0.9557], ["O", 0.7558, 0.3947, 0.161], ["O", 0.2157, 0.2466, 0.766], ["Ta", 0.5419, 0.7404, 0.9117], ["O", 0.9783, 0.4645, 0.3315], ["O", 0.532, 0.9019, 0.6348], ["O", 0.0896, 0.8131, 0.5851], ["Sr", 0.3398, 0.2973, 0.9914], ["O", 0.4836, 0.8819, 0.9127], ["Sr", 0.4758, 0.0833, 0.2326], ["O", 0.3164, 0.8927, 0.5246], ["Sr", 0.8805, 0.0717, 0.3235], ["O", 0.8734, 0.8462, 0.6636], ["O", 0.1961, 0.8287, 0.8275], ["O", 0.9746, 0.4043, 0.1166], ["Sr", 0.1651, 0.6988, 0.4411], ["Sr", 0.1157, 0.3282, 0.2529], ["O", 0.9541, 0.1429, 0.9459], ["Ta", 0.4101, 0.3557, 0.2573], ["Sr", 0.3729, 0.7398, 0.6506], ["Sr", 0.9163, 0.176, 0.5903], ["O", 0.0002, 0.909, 0.9526], ["Sr", 0.8786, 0.5408, 0.4916], ["Ta", 0.6141, 0.5853, 0.4247], ["O", 0.4262, 0.1861, 0.8493], ["Sr", 0.8458, 0.7833, 0.0144], ["O", 0.0016, 0.3389, 0.8617], ["O", 0.4994, 0.6616, 0.0366], ["Sr", 0.6127, 0.541, 0.1529], ["Ta", 0.7087, 0.0139, 0.1068], ["O", 0.0164, 0.0076, 0.5046], ["O", 0.0373, 0.104, 0.7444], ["O", 0.1776, 0.1579, 0.971], ["O", 0.4001, 0.3452, 0.6673], ["Sr", 0.8306, 0.2883, 0.0083], ["Sr", 0.3305, 0.5836, 0.1002], ["O", 0.7896, 0.1402, 0.151], ["Ta", 0.9448, 0.8639, 0.5242], ["O", 0.8185, 0.9183, 0.4424], ["O", 0.0638, 0.1438, 0.2781], ["Ta", 0.4244, 0.9997, 0.5734], ["O", 0.5774, 0.0898, 0.0531], ["Sr", 0.1684, 0.9752, 0.6629], ["O", 0.2883, 0.4209, 0.3305], ["Sr", 0.5838, 0.0478, 0.8367], ["Sr", 0.6477, 0.3026, 0.6652], ["Ta", 0.2301, 0.8347, 0.1988], ["Sr", 0.0298, 0.0473, 0.101], ["Sr", 0.0656, 0.5126, 0.979], ["Sr", 0.3892, 0.4694, 0.5053], ["O", 0.7594, 0.5176, 0.334], ["O", 0.3503, 0.0181, 0.7334], ["O", 0.7494, 0.1182, 0.7092], ["O", 0.7232, 0.6734, 0.4937], ["Sr", 0.2368, 0.4564, 0.7509], ["O", 0.3045, 0.7168, 0.2694], ["O", 0.6267, 0.9435, 0.2231], ["Sr", 0.6833, 0.3222, 0.3518], ["O", 0.493, 0.0133, 0.434], ["O", 0.2986, 0.1253, 0.5638], ["O", 0.2533, 0.5899, 0.5937], ["O", 0.3234, 0.2429, 0.1868], ["Sr", 0.6781, 0.0313, 0.5357], ["O", 0.1184, 0.865, 0.2941], ["O", 0.1952, 0.9222, 0.0595], ["O", 0.857, 0.6255, 0.1495], ["O", 0.1824, 0.7182, 0.0791], ["Ta", 0.1191, 0.8115, 0.9583], ["O", 0.5011, 0.6711, 0.782], ["O", 0.7391, 0.9612, 0.96], ["Ta", 0.0747, 0.1998, 0.8616], ["O", 0.6937, 0.7375, 0.8921], ["O", 0.5078, 0.1399, 0.6383], ["O", 0.4898, 0.6518, 0.4951], ["O", 0.5012, 0.2528, 0.3282], ["O", 0.8503, 0.5805, 0.7004]]}, "structure_after_r2scan": {"lattice_angstrom": [[11.774, 0.309, 0.005], [0.309, 12.316, -0.069], [0.005, -0.069, 11.996]], "sites_fractional": [["O", 0.7879, 0.1833, 0.4437], ["Sr", 0.1908, 0.036, 0.3969], ["Sr", 0.359, 0.022, 0.9578], ["O", 0.9501, 0.7218, 0.443], ["Sr", 0.8807, 0.0114, 0.8192], ["Sr", 0.7802, 0.7802, 0.3052], ["O", 0.6003, 0.6835, 0.2917], ["O", 0.6258, 0.455, 0.5144], ["Ta", 0.8961, 0.4449, 0.7547], ["O", 0.4581, 0.4138, 0.1131], ["O", 0.0429, 0.5068, 0.7784], ["O", 0.7689, 0.3948, 0.831], ["O", 0.5191, 0.4796, 0.3169], ["O", 0.0197, 0.7011, 0.915], ["Ta", 0.881, 0.4914, 0.2175], ["Sr", 0.4616, 0.8223, 0.3556], ["O", 0.8988, 0.3722, 0.6198], ["O", 0.832, 0.9178, 0.1592], ["O", 0.3228, 0.9424, 0.2468], ["Sr", 0.0361, 0.6851, 0.7126], ["Ta", 0.3635, 0.199, 0.7071], ["Sr", 0.6948, 0.7349, 0.6831], ["O", 0.2434, 0.4708, 0.9651], ["O", 0.7614, 0.4022, 0.162], ["O", 0.217, 0.2553, 0.7761], ["Ta", 0.5325, 0.7312, 0.9068], ["O", 0.9944, 0.4846, 0.3343], ["O", 0.5612, 0.9135, 0.6452], ["O", 0.1106, 0.8011, 0.5659], ["Sr", 0.3423, 0.3001, 0.992], ["O", 0.4868, 0.8752, 0.9078], ["Sr", 0.4665, 0.0877, 0.2498], ["O", 0.3314, 0.8937, 0.5371], ["Sr", 0.8854, 0.062, 0.3121], ["O", 0.8915, 0.8467, 0.6656], ["O", 0.201, 0.8025, 0.8081], ["O", 0.9818, 0.4, 0.1234], ["Sr", 0.149, 0.6446, 0.4186], ["Sr", 0.1234, 0.3246, 0.2557], ["O", 0.9581, 0.1441, 0.9528], ["Ta", 0.4148, 0.3641, 0.2548], ["Sr", 0.3444, 0.7263, 0.6433], ["Sr", 0.9258, 0.1788, 0.5866], ["O", 0.0113, 0.9119, 0.9491], ["Sr", 0.8718, 0.5417, 0.4976], ["Ta", 0.6057, 0.5877, 0.4219], ["O", 0.4385, 0.1924, 0.8489], ["Sr", 0.8484, 0.7883, 0.0076], ["O", 0.9916, 0.3382, 0.8694], ["O", 0.4783, 0.6569, 0.0293], ["Sr", 0.612, 0.5466, 0.1445], ["Ta", 0.6945, 0.0104, 0.1072], ["O", 0.0244, 0.0019, 0.513], ["O", 0.0466, 0.1091, 0.7484], ["O", 0.1847, 0.1602, 0.9781], ["O", 0.402, 0.3417, 0.6676], ["Sr", 0.8256, 0.2891, 0.0104], ["Sr", 0.3198, 0.5791, 0.1124], ["O", 0.7594, 0.1395, 0.1533], ["Ta", 0.9573, 0.859, 0.523], ["O", 0.8281, 0.9183, 0.439], ["O", 0.0676, 0.1452, 0.281], ["Ta", 0.4352, 0.9975, 0.5861], ["O", 0.5452, 0.0708, 0.0549], ["Sr", 0.1747, 0.9654, 0.6719], ["O", 0.2873, 0.4418, 0.3214], ["Sr", 0.5867, 0.0395, 0.8227], ["Sr", 0.6437, 0.3071, 0.6723], ["Ta", 0.2213, 0.8385, 0.1946], ["Sr", 0.0568, 0.0501, 0.098], ["Sr", 0.0517, 0.5185, 0.9833], ["Sr", 0.3948, 0.4613, 0.5073], ["O", 0.7618, 0.5221, 0.3348], ["O", 0.3616, 0.0236, 0.7447], ["O", 0.758, 0.1271, 0.704], ["O", 0.7089, 0.6764, 0.496], ["Sr", 0.2391, 0.4543, 0.7593], ["O", 0.2854, 0.7215, 0.2778], ["O", 0.6184, 0.943, 0.2287], ["Sr", 0.6912, 0.3251, 0.3457], ["O", 0.4937, 0.012, 0.4406], ["O", 0.2961, 0.1226, 0.573], ["O", 0.2358, 0.5719, 0.5938], ["O", 0.323, 0.2537, 0.1908], ["Sr", 0.6857, 0.0436, 0.5276], ["O", 0.0939, 0.8918, 0.2653], ["O", 0.217, 0.9114, 0.0443], ["O", 0.866, 0.623, 0.1425], ["O", 0.1724, 0.7199, 0.08], ["Ta", 0.1278, 0.8056, 0.9462], ["O", 0.4969, 0.6735, 0.7687], ["O", 0.7368, 0.9662, 0.9549], ["Ta", 0.0774, 0.2037, 0.8672], ["O", 0.6895, 0.7218, 0.9025], ["O", 0.5128, 0.1402, 0.6369], ["O", 0.4695, 0.6484, 0.4868], ["O", 0.5024, 0.2619, 0.3364], ["O", 0.8449, 0.5832, 0.702]]}, "run_times": ["r²SCAN and HSE06 on the channel's crystal in our DFT code (4 atoms): 11 s on 16 vCPUs (Intel Xeon).", "melt and quench of the insulator on the channel with PET-MAD, 10 runs (275 atoms): 789 to 1,311 s each on 16 vCPUs (AMD EPYC, Intel Xeon).", "r²SCAN relaxation of the stack in our DFT code, 10 runs (365 atoms): 543 to 1,042 s each on 16 vCPUs (AMD EPYC, Intel Xeon).", "melt, quench and vibrations of the glass with PET-MAD, on its energy's gradient, 6 runs (98 atoms): 3,534 to 4,335 s each on 4 vCPUs (AMD EPYC).", "r²SCAN relaxation of the glass in our DFT code, 6 runs (98 atoms): 167 to 680 s each on 16 vCPUs (AMD EPYC, Intel Xeon).", "levels of the glass in our DFT code, once with HSE06 and twice with dielectric-dependent PBE0, 6 runs (98 atoms): 244 to 794 s each on 16 vCPUs (AMD EPYC, Intel Xeon)."]}